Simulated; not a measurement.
{"formula": "SrNiGe2", "space_group": "Cmcm", "property": "surface energy and work function", "of": {"face": "(0 0 1)", "termination": "SrNiGe2, with SrNiGe2 at 2.09 Å beneath it as cut"}, "method": {"name": "r²SCAN on a slab", "program": "dft", "known_error": "In our r²SCAN tests, work functions were 0.2 eV too low on average and up to 0.7 (37 faces of 16 crystals), and five elements' mean surface energies within 21% of measurement; compounds' are untested."}, "notes": ["The slab has no spin, so any moment that Ni would take up at the face is left out.", "The surface stress is rough: in our test on one face of a metal, it went from 0.8 to 1.9 N/m with the mesh and the thickness.", "The cut breaks 15.9 Sr–Ge (3.22 to 3.23 Å), 10.6 Sr–Ni (3.29 Å), 5.3 Ni–Ge (2.39 Å) and 2.6 Ge–Ge (2.57 Å) bonds per nm², for the two new faces together.", "The slab is bare and stoichiometric. A learned potential (PET-OMat) chose its cut and starting positions, from which r²SCAN relaxed it. A reconstruction may have been missed, and no other thickness was tried."], "structure": {"cell": {"a": 4.402, "b": 17.165, "c": 4.179}, "sites": [["Sr", "4c", 0, 0.1077, 0.25], ["Ni", "4c", 0, 0.3178, 0.25], ["Ge", "4c", 0, 0.4565, 0.25], ["Ge", "4c", 0, 0.7493, 0.25]], "relaxed_in": "r²SCAN", "starting_structure": "a calculated one from the Materials Project", "slab": {"atoms": 24, "thickness_A": 12.5, "surface_cell": {"a": 4.4, "b": 8.86, "gamma": 75.6}}}, "values": {"surface_energy_J_per_m2": 0.96, "work_function_eV": 3.65, "tensile_surface_stress_averaged_over_directions_N_per_m": 2.2, "outer_atoms_move_out_from_slab_middle_A": {"Sr": 0.16, "Ni": -0.1, "Ge": 0.04}}, "ground_state": {"method": "r²SCAN", "program": "dft", "energy_above_hull_meV_per_atom": 0, "magnetic_order": "none"}, "run_times": {"this_property": ["The learned potential PET-OMat, first guess at the structure, which DFT may not use (8 atoms): 14 s on 4 vCPUs (AMD EPYC).", "The learned potential PET-OMat, screening and relaxations of candidate slabs, 3 runs (at most 112 atoms): from 19 s (1 face) to 2.8 min (13 faces) on 16 vCPUs (Intel Xeon), summing to 3.6 min.", "r²SCAN relaxation in a fixed cell, 3 runs (cell with vacuum): from 31 s (24 atoms, 45 k-points, 4 steps) to 54 s (24 atoms, 45 k-points, 5 steps) on 16 vCPUs (AMD EPYC), summing to 2.2 min.", "r²SCAN single point, 6 runs: from 18 s (8 atoms, 1,456 k-points) to 77 s (32 atoms, 81 k-points, cell with vacuum) on 16 vCPUs (AMD EPYC), summing to 4.0 min.", "Together these used 2.6 vCPU-hours.", "These runs were for 3 cuts of its faces together."]}}